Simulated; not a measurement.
{"formula": "Ti2MnAu", "space_group": "P4/mmm", "property": "magnetic ground state among collinear orders", "method": {"name": "r²SCAN", "program": "dft", "known_error": "On metals of V to Ni other than oxides and halides in our tests, it told rightly whether a magnet has a net moment or is an antiferromagnet in 82 of 96, made strong magnets' net moments 14% too large on average, and gave moments to 13 of 22 that have no magnetic order. Its competing phases and elements may have used one too. Put on one zero, their energies agreed within 0.13 meV per atom in nine of ten, but about one magnetic run in fifty ended in another state."}, "notes": ["The moments are spins alone, and a site's is that within a sphere whose radius is about 0.4 of its atom's shortest bond.", "The values with spin–orbit coupling rest on a further run, with no atom moved and the spins started along c. All the others leave it out.", "Plain r²SCAN's moments in the antiferromagnetic metals that we tested were about right where the measured ones are large, but 1 to 2 μB too high where those are about 2 μB or less. Plain r²SCAN also gives moments, small or large, to many metals that have no magnetic order."], "caution": "Some of these results are doubtful; see the notes after them.", "values": {"magnetic_order": "antiferromagnetic", "kind_of_order_is_decided_in_this_method": true, "net_moment_μB_per_formula_unit": 0.0, "site_moments_μB": {"Ti": [0.87, -0.87], "Mn": [3.41, -3.41]}, "with_spin_orbit": {"sizes_of_spin_moments_μB": {"Ti": 0.87, "Mn": 3.4}}, "without_it_on_the_same_k_points": {"sizes_of_spin_moments_μB": {"Ti": 0.87, "Mn": 3.4}}, "list_of_orders": [{"order": "the ground state's order (spins opposed in none of the Mn–Mn pairs at 2.99 Å and all at 7.29 Å)", "energy_meV_per_magnetic_atom": -21}, {"order": "parallel spins on Mn with Ti opposed", "energy_meV_per_magnetic_atom": 0}, {"order": "spins opposed in half of the Mn–Mn pairs at 2.99 Å and all at 7.29 Å", "energy_meV_per_magnetic_atom": 521}, {"order": "spins opposed in all of the Mn–Mn pairs at 2.99 Å and all at 7.29 Å", "energy_meV_per_magnetic_atom": 611}]}, "structure": {"cell": {"a": 2.986, "c": 7.286}, "sites": [["Ti", "2g", 0, 0, 0.2377], ["Mn", "1c", 0.5, 0.5, 0], ["Au", "1d", 0.5, 0.5, 0.5]], "relaxed_in": "r²SCAN", "starting_structure": "a calculated one from the Open Quantum Materials Database"}, "ground_state": {"method": "r²SCAN", "program": "dft", "energy_above_hull_meV_per_atom": 48}, "notes_on_the_results": {"notes": ["By their coarse meshes of k-points, the list's energies can be several meV off.", "Spins are parallel out to 6.68 Å, and opposed in all of the Mn–Mn pairs at 7.29 Å and in all at 7.87 Å. The spins form alternating (001) layers, 7.3 Å apart.", "This is the lowest state found from 26 collinear starts. The list's distances and energies, per Mn, are from rougher runs with fewer k-points, on one structure close to the final one. With the two compared states relaxed and with the full k-points, this state lies 8.9 meV per Mn below the state whose large Mn spins are parallel."]}}